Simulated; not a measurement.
{"formula": "Hf2ZrGeO8", "space_group": "I-42m", "property": "refractive index and optical absorption", "method": {"name": "r²SCAN by independent particles, moved to HSE06's gap, without excitons, local fields, phonons or spin–orbit coupling", "program": "dft", "known_error": "In our tests on 54 crystals with direct gaps over 1.2 eV, it missed the refractive index measured below the gap by 3% on average, while Abbe numbers were about a quarter too high, and absorption near the edge was often only half the measured."}, "notes": ["The onsets share the error of HSE06's gap. In our tests on 19 crystals other than halides to which it gave over 6 eV, HSE06 missed the measured gap, mostly an edge of absorption, by 0.65 eV on average, and was usually too narrow.", "Coordinates of k are in the reciprocal axes of the conventional cell.", "The remaining notes are on the crystal's structure and ground state.", "The gap in r²SCAN is typically 20 to 30% too narrow, by our tests."], "structure": {"cell": {"a": 4.993, "c": 10.47}, "sites": [["Hf", "4d", 0, 0.5, 0.25], ["Zr", "2a", 0, 0, 0], ["Ge", "2b", 0, 0, 0.5], ["O", "8i", 0.1974, 0.1974, 0.1604], ["O", "8i", 0.2137, 0.2137, 0.4108]], "relaxed_in": "r²SCAN", "starting_structure": "a calculated one, made by putting other elements into a structure from the Materials Project or the Crystallography Open Database and relaxing it with the learned potential PET-OMat"}, "values": {"refractive_index_at_long_wavelengths": 2.06, "electronic_permittivity": 4.24, "refractive_index_at_589_nm": 2.09, "refractive_index_at_589_nm_by_polarisation": {"across c": 2.11, "along c": 2.05}, "birefringence_at_long_wavelengths": 0.058, "birefringence_at_589_nm": 0.062, "abbe_number": 49, "onset_of_direct_absorption_at_1_per_μm_eV": 6.11, "onset_above_band_gap_eV": 0.1, "onset_of_direct_absorption_at_10_per_μm_eV": 6.51, "direct_absorption_at_589_nm_per_μm": 0, "efficiency_of_an_ideal_solar_cell_0.5_μm_thick_by_direct_absorption_percent": 0.0}, "ground_state": {"method": "r²SCAN", "program": "dft", "energy_above_hull_meV_per_atom": 11, "magnetic_order": "none"}, "notes_on_the_results": {"notes": ["Every transition is moved up by 1.21 eV, which makes the least direct gap 6.09 eV, as in HSE06. The band gap in HSE06 is 6.01 eV, and without phonons nothing is absorbed between the two.", "The transition across r²SCAN's least direct gap, at the zone-boundary point k = (0, 0, 1), is weak: its Kane energy 2|p|²/m is 0.40 eV, as a mean over polarisations (0.61 across c and 0.00 along c). That is summed over the 2 transitions within about 0.03 eV of the lowest. The first transition at that point whose mean Kane energy is 1 eV or more lies 1.39 eV higher.", "The polarisations' onsets lie close together: their spread, from where one reaches 1 per μm to where all do, is 0.04 eV.", "Up to 13 eV, the mean ε₂, smoothed, has peaks of 5.3 at 7.8 eV, 7.1 at 9.4 eV and 6.7 at 10.4 eV."]}, "run_times": {"this_property": ["HSE06 single point with band energies (12 atoms, 75 k-points, bands at 5 k-points): 21 s on 16 vCPUs (AMD EPYC).", "r²SCAN single point with independent-particle optics, 2 runs (12 atoms, 128 k-points): 36 s (1 k-point for the optics, 36 empty bands) and 2.3 min (47 empty bands) on 4 vCPUs.", "Together these used 17 vCPU-minutes."]}}